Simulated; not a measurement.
{"material": "Fm-3m ZrO₂(111) on P6₃/mmc Co(0001)", "what": "A dielectric film's permittivity, and the inverse capacitance of its ideal interface, calculated in r²SCAN+rVV10", "check_against_measurements": "The interface capacitance from this method failed its check against measurements, so it is only an ideal, abrupt interface's and shouldn't be taken for a real device's. On six measured capacitors it did worse than guessing, being about 60 m²/F too low for two of amorphous Al₂O₃, for which sapphire stood in, and from 7 too low to 9 too high for the others. The permittivities were far better than guessing, but also missed the bars that were set beforehand: the static one through a few crystals with soft modes, and the electronic one narrowly.", "cell": {"method": "Both lattices are from r²SCAN+rVV10 in VASP, and the electrode is strained to fit the film. This is the pair's smallest fit, whose faces needn't be those that would grow. The learned potential PET-MAD, with D3's dispersion, relaxed 32 placings and chose the endings and how the two lie. The potential has no spin, so it held the electrode rigid, with stand-ins for any Fe or Co. r²SCAN+rVV10 in our DFT code then relaxed the stack to 0.01 eV/Å, within any symmetry that it nearly had, and with the electrode's last 3 Å held where that potential left it. In DFT the electrode started as a ferromagnet. It wasn't searched for unstable modes, and nothing tests whether the two would react.", "film": {"bulk_lattice_lengths_A": [5.081, 5.081, 5.081], "atoms": 72, "thickness_between_outer_atoms_A": 22.0, "plane_at_the_interface_before_relaxing": "3 O"}, "electrode": {"bulk_lattice_lengths_A": [2.466, 2.466, 4.003], "atoms": 42, "thickness_between_outer_atoms_A": 11.0, "plane_at_the_interface_before_relaxing": "7 Co", "strain_in_the_plane": "−4.6% and −4.6%"}, "shortest_distance_across": "1.97 Å, from the electrode's Co to the film's O"}, "definitions": "The permittivity is along the film's normal. For a film of thickness t, 1/C per area is t/(ε ε₀) plus this one interface's inverse capacitance, and a capacitor's other interface adds its own. t counts from where the film would begin if all its atoms had the density of its middle, and each Å by which that plane is moved into the film adds 11.29/ε m²/F. A negative value only means that the film acts thinner than t. The added oxide thickness is the same quantity in Å of SiO₂. The electrode's imperfect screening is included. A small part of that, the Fermi level's rise within its bands, was worked out from its levels outside the program. Here t counts from 1.12 Å above the electrode's highest atom. Our DFT code's own output counts t from the input's dielectric_boundary, midway between the two sides, and lacks that small part, so it prints another value.", "with_relaxed_ions": {"method": "r²SCAN+rVV10, on 5×5 k-points with 0.15 eV of Gaussian smearing. A charged sheet over the film draws in 3×10¹² electrons per cm², and the values come from a straight line through the potential's change in the film. The ions relax in its field, at 0 K, with the film free along its normal and in shear but clamped in its plane. Constant forces cancel those that the first relaxation left.", "program": "Our DFT code (PAW, 500 eV)", "known_error": "The permittivity was a median of 4% from measurements at room temperature, on 39 crystals, but four of the five measured above 30 came out 18 to 110% too high. The inverse capacitance failed its check, and in trials on about 40 stacks a thicker film, a tighter relaxation or an electrode's finer k-mesh moved it by up to 0.8 m²/F, but for one that then fell into another structure.", "warnings": ["Some of these results are doubtful; see the notes after them."], "moment_of_the_cell_bohr_magnetons": 74.2, "errors_from_the_lines_bend_and_any_leak_alone": {"permittivity": 0.3, "inverse_capacitance_m2_per_F": 0.02}, "static_permittivity": 37.4, "inverse_interface_capacitance_m2_per_F": -1.5, "added_oxide_thickness_A": -0.5, "notes_on_the_results": {"warnings": ["So high a permittivity rests on a soft mode, and is very sensitive to the lattice and the temperature."]}}, "with_frozen_ions": {"method": "r²SCAN+rVV10, on 5×5 k-points with 0.15 eV of Gaussian smearing. A charged sheet over the film draws in 3×10¹² electrons per cm², and the values come from a straight line through the potential's change in the film. The ions are frozen.", "program": "Our DFT code (PAW, 500 eV)", "known_error": "The permittivity was 5% too high on average, against 36 measured crystals. This inverse capacitance wasn't compared with measurements. A k-mesh twice as fine moved it by up to 0.3 m²/F on ten electrodes. VASP repeated it within 0.5 on five of the six stacks that had a value in both codes.", "moment_of_the_cell_bohr_magnetons": 74.2, "errors_from_the_lines_bend_and_any_leak_alone": {"permittivity": 0.009, "inverse_capacitance_m2_per_F": 0.04}, "electronic_permittivity": 5.34, "inverse_interface_capacitance_m2_per_F": -0.8, "added_oxide_thickness_A": -0.3}, "bulk_crystal": {"method": "The dielectric response of the film's bulk crystal in r²SCAN+rVV10, along the film's normal, at 0 K and in a fixed cell", "program": "our DFT code", "known_error": "Against measurements, the electronic value was 5% too high on average (41 crystals). The static one was a median of 5% off (43), but up to 60% too high where a mode is soft, and over three times too high in rutile.", "pressure_at_this_lattice_GPa": -0.4, "static_permittivity": 37.8, "electronic_permittivity": 5.33}, "structure": {"about": "As relaxed above. The first 72 atoms are the film's.", "cell_in_the_plane_A": [[0.0, 6.223], [-5.389, -3.111]], "symbols": "O Zr O O Zr O O Zr O O Zr O O Zr O O Zr O O Zr O O Zr O O Zr O O Zr O O Zr O O Zr O O Zr O O Zr O O Zr O O Zr O O Zr O O Zr O O Zr O O Zr O O Zr O O Zr O O Zr O O Zr O Co Co Co Co Co Co Co Co Co Co Co Co Co Co Co Co Co Co Co Co Co Co Co Co Co Co Co Co Co Co Co Co Co Co Co Co Co Co Co Co Co Co", "positions_A": "-1.58 0.72 40.79; -3.38 1.76 40.01; -3.38 -0.31 39.27; -3.38 1.76 37.86; -3.38 -0.31 37.12; -1.58 0.72 36.39; -3.38 -0.31 34.91; -1.58 0.72 34.18; -3.38 1.76 33.45; -1.58 0.72 31.99; -3.38 1.76 31.26; -3.38 -0.31 30.52; -3.38 1.76 29.06; -3.38 -0.31 28.33; -1.58 0.72 27.59; -3.38 -0.31 26.12; -1.58 0.72 25.40; -3.38 1.76 24.66; -1.59 0.73 23.19; -3.40 1.78 22.46; -3.38 -0.31 21.73; -3.41 1.74 20.28; -3.38 -0.31 19.63; -1.59 0.76 18.84; -3.38 3.84 40.79; 0.22 1.76 40.01; -5.17 2.80 39.27; -5.17 -1.35 37.86; 0.22 -0.31 37.12; -3.38 3.84 36.39; 0.22 -0.31 34.92; -3.38 -2.39 34.18; 0.22 1.76 33.45; -3.38 -2.39 31.99; -5.17 -1.35 31.26; 0.22 -0.31 30.53; -5.17 -1.35 29.06; 0.22 -0.31 28.32; -3.37 -2.39 27.59; 0.22 -0.31 26.13; -3.38 -2.39 25.40; -5.17 -1.36 24.66; -3.37 -2.38 23.19; -5.18 -1.38 22.46; 0.22 5.91 21.74; -5.14 -1.37 20.28; 0.22 -0.31 19.44; -3.34 3.82 18.83; -5.17 0.72 40.79; -1.58 4.87 40.01; -1.58 2.80 39.27; -1.58 4.87 37.87; -1.58 2.80 37.12; -5.17 0.72 36.39; -1.58 2.80 34.91; 0.22 3.84 34.18; -1.58 -1.35 33.45; 0.22 3.83 31.99; -1.58 4.87 31.26; -1.58 2.80 30.52; -1.58 4.87 29.06; -1.58 2.80 28.32; 0.22 3.83 27.59; -1.58 2.80 26.13; 0.22 3.83 25.40; -1.58 4.87 24.67; 0.22 3.83 23.19; -1.55 -1.34 22.46; -1.58 2.80 21.72; -1.58 -1.32 20.28; -1.58 2.80 19.57; 0.19 3.81 18.84; -1.57 2.78 6.00; -0.55 3.67 8.10; -1.57 2.79 10.11; -0.57 3.65 12.24; -1.57 2.79 15.11; -0.38 3.76 16.95; -4.65 0.12 6.00; -3.63 1.01 8.10; -4.66 0.12 10.17; -3.64 1.00 12.23; -4.67 0.14 14.26; -3.50 1.08 16.21; -0.03 1.01 6.00; -4.40 -1.22 8.10; -0.04 1.01 10.17; -4.39 -1.22 12.23; -0.09 1.03 14.26; -4.53 -1.12 16.21; -2.34 0.56 6.00; -1.32 1.45 8.10; -2.34 0.57 10.17; -1.32 1.48 12.24; -2.31 0.57 14.26; -1.34 1.27 16.96; -3.11 -1.66 6.00; -2.09 -0.77 8.10; -3.11 -1.66 10.17; -2.08 -0.76 12.24; -3.12 -1.69 14.26; -2.10 -0.92 16.21; -3.88 2.34 6.00; -2.86 3.23 8.10; -3.88 2.35 10.17; -2.82 3.22 12.24; -3.84 2.38 14.26; -3.02 3.35 16.95; -0.80 5.01 6.00; -5.17 2.78 8.10; -0.80 5.00 10.17; -5.17 2.79 12.24; -0.79 4.95 14.26; -5.17 2.79 16.31"}, "run_times": ["structure search with the learned potential PET-MAD and D3 (114 atoms): 177 s on 16 vCPUs (AMD EPYC).", "r²SCAN+rVV10 relaxation of the stack in our DFT code (114 atoms): 1,814 s on 32 vCPUs (AMD EPYC).", "r²SCAN+rVV10 gating of the stack with frozen ions in our DFT code (114 atoms): 1,307 s on 32 vCPUs (AMD EPYC).", "r²SCAN+rVV10 gating of the stack with relaxed ions in our DFT code (114 atoms): 3,848 s on 60 vCPUs (Intel Xeon).", "r²SCAN+rVV10 dielectric response of the bulk crystal in our DFT code (3 atoms): 14 s on 16 vCPUs (AMD EPYC)."]}